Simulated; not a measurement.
{"formula": "Nd3TaO7", "space_group": "C222_1", "property": "refractive index and optical absorption", "method": {"name": "r²SCAN by independent particles, moved to HSE06's gap, without excitons, local fields, phonons or spin–orbit coupling", "program": "our DFT code"}, "notes": ["The 4f electrons of Nd are held in the core, so every transition from or to them is missing, and the real crystal can absorb light below these onsets.", "The onsets share the error of HSE06's gap. In our tests on 35 oxides of early transition metals to which it gave over 4 eV, HSE06's gap was always wider than the measured one, mostly an edge of absorption, by 1.0 eV on average.", "Coordinates of k are in the reciprocal axes of the conventional cell.", "The remaining notes are on the crystal's structure and ground state.", "Nd is calculated as trivalent, with its 4f electrons held in the core, so their moment and levels are left out. Its PAW file is pslibrary's, regenerated with an added f projector that was set by agreement with VASP.", "The gap in r²SCAN is usually too narrow, but the 4f levels that are left out, above all Pr's and Tb's, can really lie inside a wide gap, and make the real one narrower still.", "With spin–orbit coupling a gap in r²SCAN is usually too narrow, so it needn't be nearer the real one than the gap without.", "The ground state's values with spin–orbit coupling are our DFT code's without it, plus the changes that VASP finds in r²SCAN, since our DFT code can't add it with our PAW files that hold 4f electrons in the core."], "caution": "Some of these results are doubtful; see the notes after them.", "values": {"refractive_index_at_long_wavelengths": 2.02, "electronic_permittivity": 4.07, "refractive_index_at_589_nm": 2.06, "refractive_index_at_589_nm_by_polarisation": {"along a": 2.07, "along b": 2.07, "along c": 2.03}, "birefringence_at_long_wavelengths": 0.043, "birefringence_at_589_nm": 0.048, "abbe_number": 38, "onset_of_direct_absorption_at_1_per_μm_eV": 5.5, "onset_above_band_gap_eV": 0.36, "onset_of_direct_absorption_at_10_per_μm_eV": 5.89, "direct_absorption_at_589_nm_per_μm": 0, "efficiency_of_an_ideal_solar_cell_0.5_μm_thick_by_direct_absorption_percent": 0.0}, "structure": {"cell": {"a": 7.766, "b": 10.863, "c": 7.665}, "sites": [["Nd", "4a", -0.0335, 0, 0], ["Nd", "8c", 0.2326, 0.2689, 0.2588], ["Ta", "4a", 0.4985, 0, 0], ["O", "4b", 0, 0.1368, 0.25], ["O", "4b", 0, 0.442, 0.25], ["O", "4b", 0, 0.8704, 0.25], ["O", "8c", 0.1735, 0.3744, 0.5396], ["O", "8c", 0.1988, 0.3796, 0.9778]], "relaxed_in": "r²SCAN", "starting_structure": "a measured one from the Crystallography Open Database"}, "ground_state": {"method": "r²SCAN", "program": "our DFT code", "energy_above_hull_meV_per_atom": 0, "magnetic_order_without_4f_moments": "none"}, "notes_on_the_results": {"notes": ["Every transition is moved up by 1.06 eV, which makes the least direct gap 5.38 eV, as in HSE06. The band gap in HSE06 is 5.14 eV, and without phonons nothing is absorbed between the two.", "The transition across r²SCAN's least direct gap, at a point near k = (0.11, 0.03, 0), is forbidden or nearly so: its Kane energy 2|p|²/m is under 0.01 eV. The first transition at that point whose mean Kane energy is 1 eV or more lies 0.58 eV higher.", "Some polarisation reaches 1 per μm at 5.47 eV, and at 5.62 eV all of them do, a spread of 0.15 eV. By axis, it is first reached at 5.48 eV along a, 5.62 eV along b and 5.47 eV along c.", "Up to 12 eV, the mean ε₂, smoothed, has peaks of 4.9 at 6.9 eV and 5.7 at 9.2 eV.", "Spin–orbit coupling, which is left out, narrows the least direct gap by an estimated 0.12 eV, and may move the onsets by as much.", "The remaining notes are on the crystal's structure and ground state.", "The ground state's band edges weren't searched for again with spin–orbit coupling, so its gap with that may be too wide."], "on_the_method": {"known_error": "We have no test with 4f electrons held in the core, and in our tests on 54 other crystals with direct gaps over 1.2 eV, it missed the refractive index measured below the gap by 3% on average."}}, "run_times": {"this_property": ["Our DFT code, HSE06 single point with band energies (22 atoms, 3×3×3 k-mesh, bands at 7 k-points): 3.9 min on 16 vCPUs (AMD EPYC).", "Our DFT code, r²SCAN single point with independent-particle optics, 2 runs (22 atoms, 60 k-points): 58 s (1 k-point for the optics, 79 empty bands) and 9.5 min (109 empty bands) on 4 vCPUs (AMD EPYC).", "Together these used 1.7 vCPU-hours."]}}